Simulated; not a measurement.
{"formula": "Ba2MgGa2P4", "space_group": "C2/m", "property": "point defect", "of": {"defect": "La on Ba's site"}, "method": {"name": "HSE06 supercell at one k-point, with the atoms held where r²SCAN left them after a search in PBEsol, and corrected for its size", "program": "VASP 6.6.1, with our DFT code for the band gap and the permittivities, and pydefect 0.10.1 for the correction"}, "notes": ["Charges from +1 to −1 were calculated, in a supercell of 54 atoms whose images lie 10.6 Å apart. There, at one mean-value k-point, away from Γ, VASP relaxed ten defect structures with PBEsol, and then, with r²SCAN, the best at each charge that the defect held. A relaxation stops, often at its first step in the second functional, once it is predicted to gain under 4 meV more in the first or 8 meV in the second, and that gain is counted. One that runs out of steps may have up to 50 meV left. The size correction (after Kumagai and Oba) uses a static permittivity of 18 to 36 by axis.", "Only the nearest neighbours are listed, so longer bonds may be left out.", "A shallow level's depth isn't the hybrid's own, since the model takes its mass and permittivity from the study in r²SCAN."], "caution": "Some of these results are doubtful; see the notes after them.", "values": {"host_band_gap_eV": 0.91, "stable_charges": [1, 0], "transition_levels": [{"charges": "+1/0", "above_valence_band_eV": 0.9, "below_conduction_band_eV": 0.01, "kind": "shallow donor"}]}, "structure": {"cell": {"a": 15.57, "b": 3.944, "c": 7.37, "beta": 108.85}, "sites": [["Ba", "4i", 0.1223, 0, 0.5443], ["Mg", "2a", 0, 0, 0], ["Ga", "4i", 0.3335, 0, 0.0152], ["P", "4i", 0.214, 0, 0.1839], ["P", "4i", 0.4794, 0, 0.2307]], "relaxed_in": "r²SCAN", "starting_structure": "a calculated one from the Alexandria database"}, "ground_state": {"method": "r²SCAN", "program": "our DFT code", "energy_above_hull_meV_per_atom": 72, "magnetic_order": "none"}, "notes_on_the_results": {"notes": ["VASP then ran HSE06 on two of the defect's structures and on the perfect cell, with the atoms held. Those are the states that were stable in r²SCAN or might become so, with any other spin that lay lowest in PBEsol but that neither of the two could hold, and the hybrid hasn't tested any other charge. The valence-band top is the perfect cell's highest level, moved by r²SCAN's step from its k-point to the true top, and the gap of 0.9 eV is HSE06's by our DFT code.", "As the Fermi level rises through the gap, the defect's charge goes from +1 to 0. (+1/0) is shallow: no deeper state of its electron was found, and a hydrogen-like model with a calculated band mass of 0.45 free-electron masses binds it by roughly 0.011 eV. No negative state was found to be stable in the gap.", "Counting from the valence-band top, the study from r²SCAN's energies, in the same gap, has (+1/0) shallow, about 0.011 eV from the conduction-band bottom by a hydrogen-like model.", "At a charge of +1, it has 7 P at 3.00 to 3.56 Å, 3 Ba at 3.57 to 4.00 Å, 1 Mg at 3.70 Å and 2 Ga at 3.72 Å, where Ba had 7 P at 3.29 to 3.40 Å, 3 Ba at 3.65 to 3.94 Å, 3 Ga at 3.67 to 3.94 Å and 1 Mg at 3.84 Å (of which 1 Ga is now 4.20 Å away), and lies 0.3 Å off the site.", "In HSE06 some of the charge is in a band at a charge of 0, so that state is left out.", "Where La has a partly filled d or f shell, its levels are less sure, since its structures and spins come from semilocal functionals, and a hybrid too can misplace such a shell. At a charge of −1 the extra electrons spread widely from each of the search's usual starting structures that settled in PBEsol, whose conduction band lies too low. So four distorted starting structures were relaxed again at a k-point where that band lies 0.29 eV higher. None gave a settled structure with those electrons localised in the gap. A DX centre isn't ruled out.", "These further numbers aren't settled. A state at a charge of 0 isn't counted, since some of the charge is in a band. If it is counted, then by HSE06's own states, at +1 and 0, (+1/0) lies 0.20 eV inside the conduction band. The energy of so spread an electron depends on the cell. At its one k-point, the perfect crystal's lowest empty level lies 0.43 eV above the conduction-band bottom, and the electron gains up to 0.10 eV by exchange with itself.", "The remaining notes are on the crystal's structure and ground state.", "At its size, the gap in r²SCAN is typically 20 to 40% too narrow, by our tests, and can be under half the real one."], "on_the_method": {"known_error": "Twenty donors' levels were 0.13 eV from measured ones on average, but the eight deeper than 0.1 eV were 0.3 off and the worst 1.2."}}, "run_times": {"this_property": ["Our DFT code, r²SCAN single point (9 atoms, 48 k-points): 11 s on 4 vCPUs (AMD EPYC).", "Our DFT code, HSE06 single point with band energies (9 atoms, 80 k-points, bands at 5 k-points): 2.4 min on 16 vCPUs (AMD EPYC).", "Our DFT code, r²SCAN single point with band energies (9 atoms, 96 k-points, bands at 4 k-points): 13 s on 4 vCPUs (AMD EPYC).", "Our DFT code, r²SCAN DFPT Γ-point phonons, permittivity and Born charges with their ground state (9 atoms, 135 k-points, 450-point k-mesh for the density and further k-points of its own for the field's response): 72 s on 16 vCPUs (AMD EPYC).", "pydefect, finite-size charge corrections, 10 runs: 2 to 3 s each on 4 vCPUs (AMD EPYC), summing to 26 s.", "Its runs, timed or not, include those on the perfect crystal, and the semilocal search for the defect's structures."]}}